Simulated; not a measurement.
{"formula": "SrScIn2", "space_group": "P4/mmm", "property": "relaxed structure and formation energy", "method": {"name": "r²SCAN", "program": "dft", "known_error": "On alloys and other crystals with few anions or none in our tests, it missed measured formation enthalpies by 0.05 eV per atom and volumes by 1.5% on average. Its competing phases and elements may have used any of our builds. Put on one zero, their energies agreed within 0.13 meV per atom in nine of ten, but about one magnetic run in fifty ended in another state."}, "notes": ["A learned potential took the relaxation's first steps, and DFT finished it. No distortion of lower symmetry was looked for, except any that an order of spins or orbitals brings, so the crystal may be unstable against one.", "The hull is built from a list of measured and predicted phases of these elements, in the same method. Most of those were relaxed by a learned potential and then loosely by DFT, which in a few left the potential's cell as it was.", "In our tests the cohesive energies of 22 transition metals missed by 0.4 eV per atom on average, and a compound carries its elements' errors in proportion.", "The states at the Fermi level are averaged over about 0.1 eV.", "The formation energy is relative to fcc Sr (ferromagnetic in r²SCAN, unlike the real metal; the moments lower that metal by about 8 meV per Sr atom), hcp Sc (ferromagnetic in r²SCAN, unlike the real metal; the moments lower that metal by about 40 meV per Sc atom) and tetragonal In.", "Our list of phases has no other structure of this formula, so none was compared."], "structure": {"cell": {"a": 3.766, "c": 7.702}, "sites": [["Sr", "1a", 0, 0, 0], ["Sc", "1b", 0, 0, 0.5], ["In", "2h", 0.5, 0.5, 0.2928]], "relaxed_in": "r²SCAN", "before_relaxation": {"source": "a calculated one from the Alexandria database", "space_group": "P4/mmm", "cell": {"a": 3.759, "c": 7.797}, "sites": [["Sr", "1a", 0, 0, 0], ["Sc", "1b", 0, 0, 0.5], ["In", "2h", 0.5, 0.5, 0.29]]}}, "values": {"formation_energy_eV_per_atom": -0.512, "energy_above_hull_meV_per_atom": 49, "cohesive_energy_eV_per_atom": 3.17, "band_gap_eV": 0.0, "states_at_fermi_level_per_eV_per_atom": 0.58, "unenhanced_sommerfeld_coefficient_mJ_per_K2_per_mol_of_atoms": 1.38, "density_g_per_cm3": 5.51, "volume_Å3_per_atom": 27.3, "magnetic_order": "none", "dimensions_of_bonding": 3, "is_polar": false, "nearest_neighbours_Å": {"Sc–In": 3.1, "Sr–In": 3.49}, "neighbours": {"Sr": "8 In at 3.49 Å, 4 Sr at 3.77 Å and 2 Sc at 3.85 Å", "Sc": "8 In at 3.10 Å, 4 Sc at 3.77 Å and 2 Sr at 3.85 Å", "In": "4 Sc at 3.10 Å, 1 In at 3.19 Å and 4 Sr at 3.49 Å"}, "lowest_mixture_of_other_formulas": [{"formula": "ScIn", "space_group": "P4/mmm", "share_of_atoms": 0.5, "formation_energy_eV_per_atom": -0.556, "structure_is_from": "the Materials Project"}, {"formula": "SrIn", "space_group": "Fdd2", "share_of_atoms": 0.5, "formation_energy_eV_per_atom": -0.564, "structure_is_from": "the Materials Project"}], "energy_above_that_mixture_meV_per_atom": 49}, "notes_on_the_results": {"notes": ["No lower state came from starting with parallel or opposed spins."]}, "run_times": {"relaxation_and_ground_state": ["The learned potential PET-MAD, first guess at the structure, which DFT may not use (4 atoms): 11 s on 4 vCPUs (AMD EPYC).", "r²SCAN single point, 10 runs: from 5 s (4 atoms, 294 k-points, light settings) to 18 s (8 atoms, 150 k-points, spin-polarised, light settings) on 4 vCPUs, summing to 94 s.", "r²SCAN relaxation (4 atoms, 384 k-points, 4 steps): 12 s on 4 vCPUs (AMD EPYC).", "r²SCAN relaxation (4 atoms, 1,960 k-points, 5 steps): 12 s on 16 vCPUs (AMD EPYC).", "r²SCAN single point with band energies (4 atoms, 432 k-points, bands at 205 k-points): 13 s on 4 vCPUs (AMD EPYC).", "Together these used 12 vCPU-minutes."]}}